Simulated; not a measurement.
{"formula": "C20H16Br2", "space_group": "P-1", "property": "relaxed structure and formation energy", "method": {"name": "r²SCAN+rVV10", "program": "dft", "known_error": "On molecular and organic crystals with hydrogen in our tests, none with a Hubbard U, it put 14 formation energies 0.1 eV per atom below their measured enthalpies, and made volumes 5% too small, on average. Its competing phases and elements may have used any of our builds. Put on one zero, their energies agreed within 0.13 meV per atom in nine of ten, but about one magnetic run in fifty ended in another state."}, "notes": ["The hull is built from a list of measured and predicted phases of these elements, in the same method. Most of those were relaxed by a learned potential and then loosely by DFT, which in a few left the potential's cell as it was.", "The formation energy leaves out zero-point energy, which matters with so much hydrogen.", "The cohesive energy is relative to free atoms, and not to free molecules.", "An organic compound can lie far above the hull and still keep, since its bonds change only over high barriers.", "The groups are judged by their atoms' distances, and leave out bonds to metals.", "A label such as C1 counts that element's sites, in the structure's order.", "The formation energy is relative to graphite, H₂ molecules and solid Br₂.", "Our list of phases has no other structure of this formula, so none was compared.", "In a crystal of molecules, the gap in r²SCAN+rVV10 was typically 35 to 45% narrower than by G₀W₀ in our tests."], "structure": {"cell": {"a": 4.231, "b": 7.487, "c": 12.464, "alpha": 94.97, "beta": 98.7, "gamma": 95.92}, "sites": [["C", "2i", -0.0026, 0.315, 0.4816], ["C", "2i", 0.0329, 0.6094, 0.4143], ["C", "2i", 0.0303, 0.422, 0.3976], ["C", "2i", 0.0524, 0.1844, 0.8553], ["C", "2i", 0.0751, 0.7276, 0.3273], ["C", "2i", 0.1091, 0.3032, 0.778], ["C", "2i", 0.1821, 0.9628, 0.169], ["C", "2i", 0.3064, 0.8796, 0.3511], ["C", "2i", 0.3614, 0.9959, 0.2734], ["C", "2i", 0.3748, 0.4522, 0.8095], ["H", "2i", 0.0013, 0.1703, 0.4665], ["H", "2i", 0.0589, 0.3588, 0.3185], ["H", "2i", 0.1991, 0.21, 0.9356], ["H", "2i", 0.227, 0.0521, 0.1077], ["H", "2i", 0.4528, 0.9011, 0.4314], ["H", "2i", 0.4558, 0.5134, 0.7412], ["H", "2i", 0.4244, 0.5859, 0.1356], ["H", "2i", 0.4517, 0.8904, 0.707], ["Br", "2i", 0.2372, 0.6568, 0.899]], "relaxed_in": "r²SCAN+rVV10", "before_relaxation": {"source": "a measured one from the Crystallography Open Database", "space_group": "P-1", "cell": {"a": 4.429, "b": 7.476, "c": 12.466, "alpha": 96.03, "beta": 98.35, "gamma": 96.16}, "sites": [["C", "2i", 0.0066, 0.3147, 0.4815], ["C", "2i", 0.0324, 0.6086, 0.4147], ["C", "2i", 0.0393, 0.4203, 0.3979], ["C", "2i", 0.0507, 0.1841, 0.8528], ["C", "2i", 0.0764, 0.7268, 0.3276], ["C", "2i", 0.1068, 0.3023, 0.7763], ["C", "2i", 0.1806, 0.9607, 0.1711], ["C", "2i", 0.3057, 0.8749, 0.351], ["C", "2i", 0.3594, 0.9909, 0.2737], ["C", "2i", 0.3686, 0.451, 0.8075], ["H", "2i", 0.0108, 0.1876, 0.4682], ["H", "2i", 0.0667, 0.3648, 0.3284], ["H", "2i", 0.1744, 0.2036, 0.9229], ["H", "2i", 0.2165, 0.0387, 0.1176], ["H", "2i", 0.4278, 0.8971, 0.4214], ["H", "2i", 0.4315, 0.4943, 0.7407], ["H", "2i", 0.4536, 0.5961, 0.1521], ["H", "2i", 0.4821, 0.9097, 0.7088], ["Br", "2i", 0.2489, 0.6555, 0.8998]]}}, "values": {"formation_energy_eV_per_atom": -0.009, "energy_above_hull_meV_per_atom": 137, "cohesive_energy_eV_per_atom": 5.13, "band_gap_eV": 3.21, "gap_is_direct": false, "least_direct_gap_eV": 3.37, "density_g_per_cm3": 1.79, "volume_Å3_per_atom": 10.16, "magnetic_order": "none", "covalent_groups_of_non_metals_per_formula_unit": {"C20H16Br2": 1}, "dimensions_of_bonding": 0, "is_polar": false, "nearest_neighbours_Å": {"C–H": 1.08, "C–C": 1.38, "C–Br": 2.0}, "neighbours": {"C1, C3, C4, C7, C8 and C9": "1 H at 1.08 to 1.09 Å and 2 C at 1.38 to 1.40 Å (C–C–C 119 to 122°)", "C2, C5 and C6": "3 C at 1.40 to 1.48 Å", "C10": "2 H at 1.09 Å (111° apart), 1 C at 1.48 Å and 1 Br at 2.00 Å (C–C–Br 111°)", "H1, H2, H3, H4, H5, H6, H7 and H8": "1 C at 1.08 to 1.09 Å", "Br": "1 C at 2.00 Å"}, "lowest_mixture_of_other_formulas": [{"formula": "CH4", "space_group": "I-43m", "share_of_atoms": 0.461, "formation_energy_eV_per_atom": -0.258, "structure_is_from": "the Materials Project"}, {"formula": "C", "share_of_atoms": 0.434}, {"formula": "HBr", "space_group": "Cmc2_1", "share_of_atoms": 0.105, "formation_energy_eV_per_atom": -0.264, "structure_is_from": "the Materials Project"}], "energy_above_that_mixture_meV_per_atom": 137}, "measured": ["Measured at 133 K: a = 4.429 Å, b = 7.476 Å, c = 12.466 Å, α = 96.03°, β = 98.35° and γ = 96.16° (Acta Crystallographica E, 2005; COD 2206637). The relaxed volume is 4.2% smaller. In the measured cell, the relaxed fractional coordinates put every atom but H within 0.06 Å of its measured place, and every H within 0.23 Å. A measured place of H is often rough, above all where it was found with X-rays, which hardly see H and put it too near the atom that it is bonded to.", "Measured: volume 10.60 Å³/atom (133 K, diffraction)."], "notes_on_the_results": {"notes": ["DFT reaches this structure both by itself and after a learned potential has taken the relaxation's first steps. No distortion of lower symmetry was looked for, except any that an order of spins or orbitals brings, so the crystal may be unstable against one.", "The strongest bonds, judged by their lengths, form separate C₂₀H₁₆Br₂ groups, and the shortest contact between those is H–H at 2.12 Å. Between atoms other than H it is C–C at 3.40 Å.", "No moments survive from a start with parallel spins.", "The band gap is indirect, from the zone-boundary point k = (0, 0.5, 0) to the zone-boundary point k = (0.5, 0, 0). The least direct gap lies at Γ. Here k is in the reciprocal axes of the conventional cell."]}, "run_times": {"relaxation_and_ground_state": ["The learned potential PET-MAD, first guess at the structure, which DFT may not use (38 atoms): 27 s on 4 vCPUs (AMD EPYC).", "r²SCAN+rVV10 single point, 2 runs (38 atoms, spin-polarised): 9 s (24 k-points) and 9 s (30 k-points) on 16 vCPUs (AMD EPYC).", "r²SCAN+rVV10 relaxation, 4 runs (38 atoms): from 9 s (30 k-points, 2 steps) to 26 s (24 k-points, 14 steps) on 16 vCPUs (AMD EPYC), summing to 65 s.", "r²SCAN+rVV10 single point with band energies, 2 runs (38 atoms, 30 k-points): 10 s (bands at 66 k-points) and 14 s (bands at 126 k-points) on 16 vCPUs (AMD EPYC).", "Together these used 30 vCPU-minutes."]}}